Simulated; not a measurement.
{"formula": "BiMnSn2Te5", "space_group": "P2_1", "property": "relaxed structure and formation energy", "method": {"name": "r²SCAN+rVV10", "program": "dft"}, "notes": ["A learned potential took the relaxation's first steps, and DFT finished it. No distortion of lower symmetry was looked for, except any that an order of spins or orbitals brings, so the crystal may be unstable against one.", "The values with spin–orbit coupling rest on a further run, with no atom moved and the spins started along c. All the others leave it out. In our tests on four compounds of Pb, formation energies lay 0.12 eV per atom below measured enthalpies on average without the coupling, and 0.03 below with it.", "The hull is built from a list of measured and predicted phases of these elements, in the same method. Most of those were relaxed by a learned potential and then loosely by DFT, which in a few left the potential's cell as it was.", "In our tests the cohesive energies of 22 transition metals missed by 0.4 eV per atom on average, and a compound carries its elements' errors in proportion.", "Without spin–orbit coupling, which lowers free atoms of Tl, Pb, Bi and Po, the cohesive energy is too high.", "A label such as Sn1 counts that element's sites, in the structure's order.", "Our list of phases has no other structure of this formula, so none was compared.", "Its gap is called direct or indirect in the zone of the magnetic cell, which is twice as large as the crystal's primitive cell and folds its bands.", "Without spin–orbit coupling, the gap in r²SCAN+rVV10 of a compound of Pb, Bi or Po can be far wider than the real one, as it is in PbTe and Bi₂Te₃.", "r²SCAN+rVV10 can choose the wrong magnetic order, or give one to a crystal that really has none."], "structure": {"cell": {"a": 4.328, "b": 13.731, "c": 9.829, "beta": 102.27}, "sites": [["Bi", "2a", 0.2009, 0, 0.4326], ["Mn", "2a", 0.4754, 0.4456, 0.9348], ["Sn", "2a", 0.0246, 0.32, 0.2609], ["Sn", "2a", 0.1054, 0.6807, 0.2232], ["Te", "2a", 0.062, 0.0544, 0.1393], ["Te", "2a", 0.2704, 0.6561, 0.5305], ["Te", "2a", 0.3425, 0.3459, 0.6913], ["Te", "2a", 0.3708, 0.0159, 0.7975], ["Te", "2a", 0.4453, 0.2728, 0.0574]], "relaxed_in": "r²SCAN+rVV10", "before_relaxation": {"source": "a calculated one from the Alexandria database", "space_group": "Cmc2_1", "cell": {"a": 4.362, "b": 19.178, "c": 13.811}, "sites": [["Bi", "4a", 0, 0.2112, 0], ["Mn", "4a", 0, 0.4727, 0.4302], ["Sn", "4a", 0, 0.1115, 0.6735], ["Sn", "4a", 0, 0.1291, 0.3187], ["Te", "4a", 0, 0.0593, 0.0385], ["Te", "4a", 0, 0.2691, 0.6554], ["Te", "4a", 0, 0.348, 0.3398], ["Te", "4a", 0, 0.3931, 0.001], ["Te", "4a", 0, 0.4704, 0.7546]]}}, "values": {"formation_energy_eV_per_atom": -0.247, "energy_above_hull_meV_per_atom": 88, "cohesive_energy_eV_per_atom": 3.08, "band_gap_eV": 0.08, "gap_is_direct": false, "least_direct_gap_eV": 0.35, "density_g_per_cm3": 6.63, "volume_Å3_per_atom": 31.71, "magnetic_order": "antiferromagnetic", "kind_of_order_is_decided_in_this_method": true, "net_moment_μB_per_formula_unit": 0.0, "formation_energy_with_spin_orbit_eV_per_atom": -0.221, "band_gap_with_spin_orbit_eV": 0.0, "dimensions_of_bonding": 3, "is_polar": true, "nearest_neighbours_Å": {"Mn–Te": 2.68, "Bi–Te": 2.91, "Sn–Te": 2.93}, "neighbours": {"Bi": "6 Te at 2.91 to 3.51 Å", "Mn": "5 Te at 2.68 to 2.75 Å", "Sn1": "4 Te at 2.93 to 3.47 Å [SnTe₄, all to one side, with angles of 73 to 127°; 2 more Te at 3.85 to 3.88 Å]", "Sn2": "6 Te at 2.97 to 3.48 Å [2 more Te at 3.89 to 3.91 Å]", "Te1": "2 Mn at 2.72 and 2.73 Å and 1 Bi at 2.91 Å", "Te2": "2 Sn at 2.97 and 3.47 Å and 2 Bi at 3.03 and 3.10 Å", "Te3": "1 Mn at 2.71 Å, 2 Bi at 3.21 and 3.30 Å and 2 Sn at 3.21 and 3.27 Å", "Te4": "1 Mn at 2.75 Å, 3 Sn (1 at 3.04, 1 at 3.17 and 1 at 3.24 Å) and 1 Bi at 3.51 Å", "Te5": "1 Mn at 2.68 Å and 3 Sn (1 at 2.93, 1 at 3.05 and 1 at 3.48 Å)"}, "shortest_distances_of_other_pairs_Å": {"Mn–Sn": 3.96}, "lowest_mixture_of_other_formulas": [{"formula": "Bi2SnTe4", "space_group": "R-3m", "share_of_atoms": 0.389, "formation_energy_eV_per_atom": -0.279, "structure_is_from": "the Materials Project"}, {"formula": "SnTe", "space_group": "Fm-3m", "share_of_atoms": 0.333, "formation_energy_eV_per_atom": -0.283, "structure_is_from": "the Materials Project"}, {"formula": "MnTe2", "space_group": "P-3m1", "share_of_atoms": 0.167, "formation_energy_eV_per_atom": -0.41, "structure_is_by_analogy": true}, {"formula": "MnTe", "space_group": "P4/nmm", "share_of_atoms": 0.111, "formation_energy_eV_per_atom": -0.568, "structure_is_from": "our own calculations"}], "energy_above_that_mixture_meV_per_atom": 88}, "notes_on_the_results": {"notes": ["The crystal's relaxation began in space group Cmc2_1 with 18 atoms in the primitive cell, and didn't keep that symmetry.", "Through its 6 Te, Bi shares edges with 2 Bi, 2 Mn and 3 Sn, and corners with 1 Mn and 5 Sn. Through its 5 Te, Mn shares edges with 2 Bi and 2 Sn, and corners with 1 Bi, 2 Mn (Mn–Te–Mn 105°) and 4 Sn. Through its 4 Te, Sn1 shares an edge with 1 Mn, and corners with 3 Bi, 1 Mn and 7 Sn (Sn–Te–Sn 93 to 165°). Through its 6 Te, Sn2 shares edges with 3 Bi, 1 Mn and 2 Sn, and corners with 2 Bi, 3 Mn and 5 Sn (Sn–Te–Sn 101 to 165°).", "The formation energy is relative to rhombohedral Bi, antiferromagnetic δ-Mn (lower in r²SCAN+rVV10 than its usual form), grey Sn and trigonal Te.", "The MnTe₂ in the mixture lies 5 meV per atom below a measured form, which is in space group Pa-3 (COD 1011352).", "The MnTe in the mixture lies 12 meV per atom below its usual form, which is in space group P6_3/mmc (COD 1537607).", "With spin–orbit coupling it has no gap, as the valence and conduction bands overlap by at least 0.03 eV."], "on_the_method": {"known_error": "On compounds with a large volume per atom in our tests, it missed measured formation enthalpies by 0.06 eV per atom and volumes by 1.7% on average. Its competing phases and elements may have used any of our builds. Put on one zero, their energies agreed within 0.13 meV per atom in nine of ten, but about one magnetic run in fifty ended in another state."}}, "run_times": {"relaxation_and_ground_state": ["The learned potential PET-OMat, first guess at the structure, which DFT may not use (18 atoms): 12 s on 4 vCPUs (AMD EPYC).", "r²SCAN+rVV10 single point (18 atoms, 20 k-points, spin-polarised): 35 s on 4 vCPUs (AMD EPYC).", "r²SCAN+rVV10 single point, 26 runs (spin-polarised): from 21 s (18 atoms, 80 k-points, light settings) to 2.4 min (36 atoms, 96 k-points) on 16 vCPUs (AMD EPYC), summing to 19 min.", "r²SCAN+rVV10 relaxation, 3 runs (spin-polarised): from 2.1 min (18 atoms, 80 k-points, 10 steps) to 4.2 min (36 atoms, 40 k-points, 8 steps) on 16 vCPUs (AMD EPYC), summing to 8.9 min.", "r²SCAN+rVV10 single point with band energies, 4 runs (36 atoms, spin-polarised): from 52 s (12 k-points, bands at 16 k-points) to 7.2 min (96 k-points, bands at 77 k-points) on 16 vCPUs (AMD EPYC), summing to 16 min.", "r²SCAN+rVV10+SOC single point with band energies (36 atoms, 12 k-points, bands at 16 k-points): 3.8 min on 16 vCPUs (AMD EPYC).", "Together these used 13 vCPU-hours."]}}